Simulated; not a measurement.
{"material": "amorphous Al₀.₅Zr₀.₅O₁.₅N₀.₁₇ on GaN", "family": "amorphous insulators on GaN and silicon carbide", "design": {"channel": "GaN", "host": "Zr", "guest": "Al", "share": 0.5, "nitrogen": 0.1}, "what": "one cell of amorphous Al₀.₅Zr₀.₅O₁.₅N₀.₁₇", "formula": "Al21Zr21N7O63", "method": "Quenched from the melt with the learned potential PET-MAD, which also gave the vibrations, and relaxed with its cell in r²SCAN (our DFT code). The gap with vibrations is from one snapshot, so its difference from the gap at rest is noisy. A gap is at Γ. It passes over one filled level for every 20 anions, and up to as many empty ones that are spread over fewer than ten atoms. The optical permittivity is from r²SCAN in VASP.", "check_against_measurements": {"summary": "Barriers for holes were compared with 18 photoemission values from three groups, mostly of simple oxides on GaN. A change of insulator within one group's values was 0.63 eV off, against 1.03 eV for predicting no change, but among the metal oxides alone it was hardly better than predicting no change. Barriers for electrons failed the same check (1.6 eV off, no better than no change), and oxynitrides, the interface's own dipole and the other properties are unchecked.", "properties": {"barrier for holes": {"bar": "missed, with an error in a change of 0.63 eV, where 0.5 was allowed and predicting no change gives 1.03", "least_change_taken_as_resolved": "0.65 eV"}}, "failed": {"barrier for electrons": "an error in a change of 1.63 eV, against a bar of 0.50 and 1.60 for predicting no change"}}, "known_limit": "Against 12 measured cases on GaN and SiC, ten of this method's conduction edges were within about 0.8 eV, as often high as low. MgO's was about 3 eV too low, and that of an oxide of Al and Ti 1.5 eV too high. So a change in the barrier for electrons between insulators was no better than predicting none.", "caveats": ["By our own rule, a cell is partly crystallised if its cations' strongest Bragg peak is over half a perfect crystal's. Glassy ones have 0.15 to 0.4 of it, and some lie between.", "The hybrid's gaps of these glasses can miss those of real films by about 2 eV either way. Silica's is 9.9 eV against a measured 8.9 (Afanas'ev and Stesmans, 2000), and MgO's barriers on GaN are 2.3 eV for holes and 0.1 for electrons, against a measured 1.2 and 2.8 (Supardan and colleagues, 2019)."], "quench_ps": 13.8, "partly_crystallised": false, "density_g_cm3": 4.053, "optical_permittivity_zz": 3.676, "gap_ev": {"r2scan": 3.79, "hse06": 4.697, "dielectric_dependent_pbe0": 5.647, "dielectric_dependent_pbe0_with_vibrations": 5.671}, "cations": {"Al": {"anions_around": 4.381, "median_bond_angstrom": 1.818}, "Zr": {"anions_around": 5.952, "median_bond_angstrom": 2.126}}, "largest_force_left_ev_angstrom": 0.07, "structure_from_learned_potential": {"lattice_angstrom": [[11.378, 0.0, 0.0], [0.0, 11.378, 0.0], [0.0, 0.0, 11.378]], "sites_fractional": [["O", 0.4673, 0.3478, 0.1318], ["Al", 0.4841, 0.0269, 0.9232], ["Al", 0.6571, 0.945, 0.7894], ["Al", 0.2125, 0.1131, 0.3024], ["Zr", 0.8127, 0.2126, 0.6862], ["O", 0.2467, 0.0271, 0.171], ["O", 0.0176, 0.0621, 0.0656], ["O", 0.4758, 0.6881, 0.533], ["Zr", 0.2978, 0.8645, 0.0933], ["N", 0.6063, 0.9184, 0.9412], ["O", 0.2408, 0.826, 0.9259], ["Zr", 0.5185, 0.1811, 0.6944], ["Al", 0.9555, 0.5792, 0.3356], ["O", 0.5595, 0.1303, 0.3887], ["O", 0.6785, 0.2616, 0.232], ["O", 0.0516, 0.4409, 0.2945], ["O", 0.9526, 0.4928, 0.8936], ["O", 0.1146, 0.4943, 0.036], ["O", 0.7933, 0.5414, 0.0329], ["Al", 0.2225, 0.9319, 0.5362], ["Zr", 0.8198, 0.4446, 0.5103], ["Zr", 0.5645, 0.5955, 0.3929], ["Al", 0.9921, 0.3006, 0.2358], ["Al", 0.9033, 0.7698, 0.1182], ["O", 0.2444, 0.8353, 0.4107], ["O", 0.0621, 0.8898, 0.5259], ["Zr", 0.1737, 0.8195, 0.7745], ["O", 0.766, 0.1098, 0.0304], ["O", 0.7192, 0.0138, 0.2638], ["Al", 0.9371, 0.7355, 0.8309], ["O", 0.8111, 0.9676, 0.4738], ["Zr", 0.9147, 0.9573, 0.6281], ["O", 0.0801, 0.6661, 0.8145], ["O", 0.6837, 0.3525, 0.0028], ["O", 0.6416, 0.7524, 0.3708], ["O", 0.2834, 0.7853, 0.6329], ["Zr", 0.6012, 0.8083, 0.0735], ["N", 0.7983, 0.0181, 0.7724], ["Zr", 0.3053, 0.6713, 0.4656], ["O", 0.5312, 0.1711, 0.9715], ["Zr", 0.911, 0.0863, 0.9081], ["O", 0.9803, 0.5094, 0.489], ["Al", 0.6841, 0.2102, 0.9398], ["Zr", 0.4368, 0.541, 0.1292], ["O", 0.5357, 0.6576, 0.0122], ["O", 0.4595, 0.8634, 0.1542], ["O", 0.338, 0.0189, 0.9724], ["N", 0.2683, 0.2795, 0.979], ["Zr", 0.0701, 0.8339, 0.3514], ["Al", 0.1175, 0.1092, 0.7191], ["O", 0.1579, 0.2981, 0.4513], ["O", 0.4337, 0.4704, 0.9541], ["O", 0.2355, 0.5235, 0.5086], ["O", 0.9114, 0.3775, 0.127], ["O", 0.1526, 0.7991, 0.1827], ["Al", 0.9807, 0.0421, 0.2136], ["Zr", 0.1687, 0.6161, 0.1805], ["O", 0.9982, 0.8657, 0.7636], ["O", 0.6848, 0.5622, 0.5379], ["O", 0.3997, 0.62, 0.3208], ["O", 0.8198, 0.681, 0.7499], ["O", 0.9732, 0.6293, 0.1634], ["N", 0.974, 0.1189, 0.6492], ["O", 0.1201, 0.6476, 0.351], ["Zr", 0.194, 0.1156, 0.0223], ["O", 0.668, 0.1419, 0.5909], ["O", 0.2108, 0.2292, 0.6937], ["Al", 0.121, 0.4454, 0.4425], ["Zr", 0.5051, 0.2806, 0.2922], ["Al", 0.2676, 0.3174, 0.8131], ["N", 0.5, 0.0128, 0.7556], ["O", 0.819, 0.4031, 0.6855], ["O", 0.5375, 0.4109, 0.3953], ["O", 0.3567, 0.1763, 0.3174], ["O", 0.9359, 0.89, 0.2192], ["O", 0.8185, 0.2726, 0.4903], ["Al", 0.4391, 0.3075, 0.9727], ["Zr", 0.7363, 0.1255, 0.4205], ["Al", 0.25, 0.2242, 0.5429], ["Zr", 0.6613, 0.6551, 0.6876], ["O", 0.5979, 0.5479, 0.2116], ["O", 0.9099, 0.7315, 0.375], ["O", 0.6535, 0.2537, 0.7885], ["O", 0.3131, 0.671, 0.0951], ["N", 0.897, 0.1697, 0.2653], ["O", 0.9192, 0.7808, 0.9722], ["O", 0.244, 0.079, 0.4697], ["O", 0.6385, 0.5246, 0.8124], ["O", 0.4198, 0.2889, 0.8042], ["O", 0.0871, 0.0207, 0.321], ["Al", 0.2035, 0.3663, 0.0985], ["Al", 0.7637, 0.1394, 0.1792], ["Al", 0.9484, 0.5099, 0.0528], ["Zr", 0.7729, 0.849, 0.3314], ["O", 0.2777, 0.4655, 0.1895], ["O", 0.1369, 0.2451, 0.1822], ["O", 0.4923, 0.6905, 0.7687], ["O", 0.8125, 0.4984, 0.3249], ["N", 0.8588, 0.2472, 0.867], ["O", 0.7549, 0.7764, 0.1607], ["Al", 0.5097, 0.583, 0.8794], ["Al", 0.4164, 0.0918, 0.445], ["O", 0.0962, 0.1023, 0.8698], ["O", 0.6433, 0.8364, 0.6714], ["Al", 0.1018, 0.5233, 0.8682], ["Zr", 0.4618, 0.8471, 0.6491], ["Zr", 0.7314, 0.4373, 0.1621], ["Zr", 0.7863, 0.4282, 0.8669], ["O", 0.4065, 0.2108, 0.5536], ["O", 0.2059, 0.4514, 0.7952], ["O", 0.2031, 0.9835, 0.6872], ["O", 0.4217, 0.954, 0.5192]]}, "structure_after_r2scan": {"lattice_angstrom": [[11.724, 0.051, 0.046], [0.051, 10.996, -0.189], [0.046, -0.189, 11.407]], "sites_fractional": [["O", 0.4574, 0.3457, 0.1328], ["Al", 0.483, 0.025, 0.9238], ["Al", 0.6555, 0.9417, 0.7891], ["Al", 0.2154, 0.1114, 0.3249], ["Zr", 0.8064, 0.2136, 0.6874], ["O", 0.2382, 0.0428, 0.1751], ["O", 0.019, 0.0466, 0.0591], ["O", 0.4652, 0.6736, 0.534], ["Zr", 0.301, 0.877, 0.1007], ["N", 0.6054, 0.9159, 0.9418], ["O", 0.216, 0.8427, 0.9402], ["Zr", 0.5217, 0.1814, 0.6959], ["Al", 0.9639, 0.5715, 0.3352], ["O", 0.5635, 0.1264, 0.3866], ["O", 0.6805, 0.2587, 0.233], ["O", 0.0482, 0.4281, 0.29], ["O", 0.9503, 0.4993, 0.8888], ["O", 0.1111, 0.5046, 0.024], ["O", 0.7962, 0.5491, 0.037], ["Al", 0.2135, 0.9215, 0.5483], ["Zr", 0.8296, 0.4481, 0.5139], ["Zr", 0.5634, 0.5906, 0.3991], ["Al", 0.9887, 0.2973, 0.214], ["Al", 0.897, 0.768, 0.1191], ["O", 0.2387, 0.8243, 0.4194], ["O", 0.0599, 0.8821, 0.5351], ["Zr", 0.1677, 0.8297, 0.7835], ["O", 0.7657, 0.105, 0.0271], ["O", 0.7231, 0.0077, 0.2634], ["Al", 0.9356, 0.7439, 0.8301], ["O", 0.8111, 0.9691, 0.4766], ["Zr", 0.9117, 0.9536, 0.6305], ["O", 0.0737, 0.6731, 0.8049], ["O", 0.6853, 0.3546, 0.0102], ["O", 0.6441, 0.749, 0.3766], ["O", 0.2826, 0.7928, 0.6396], ["Zr", 0.6021, 0.824, 0.086], ["N", 0.7925, 0.0168, 0.7685], ["Zr", 0.3041, 0.658, 0.4626], ["O", 0.5315, 0.1742, 0.9679], ["Zr", 0.9108, 0.0814, 0.9058], ["O", 0.9911, 0.4958, 0.4886], ["Al", 0.6823, 0.2085, 0.9416], ["Zr", 0.4363, 0.5447, 0.136], ["O", 0.5364, 0.6663, 0.0269], ["O", 0.4597, 0.8846, 0.1597], ["O", 0.3424, 0.0205, 0.9776], ["N", 0.2723, 0.2807, 0.9665], ["Zr", 0.0686, 0.831, 0.3567], ["Al", 0.1068, 0.1245, 0.7183], ["O", 0.1723, 0.2669, 0.4256], ["O", 0.4397, 0.475, 0.9568], ["O", 0.2362, 0.5012, 0.4906], ["O", 0.9092, 0.3802, 0.1154], ["O", 0.1579, 0.8109, 0.1915], ["Al", 0.9902, 0.0362, 0.2107], ["Zr", 0.1682, 0.6274, 0.1687], ["O", 0.9958, 0.8849, 0.7796], ["O", 0.6856, 0.5592, 0.5387], ["O", 0.4026, 0.6173, 0.3187], ["O", 0.825, 0.6948, 0.7406], ["O", 0.9742, 0.6318, 0.1634], ["N", 0.9665, 0.121, 0.6514], ["O", 0.1179, 0.6414, 0.3416], ["Zr", 0.188, 0.1179, 0.0175], ["O", 0.6656, 0.1456, 0.5892], ["O", 0.2058, 0.2386, 0.6837], ["Al", 0.1221, 0.422, 0.4279], ["Zr", 0.5057, 0.2731, 0.2864], ["Al", 0.2712, 0.3232, 0.8066], ["N", 0.5013, 0.0098, 0.7577], ["O", 0.8154, 0.41, 0.6892], ["O", 0.5295, 0.4042, 0.3985], ["O", 0.3638, 0.1642, 0.3247], ["O", 0.9375, 0.8845, 0.2257], ["O", 0.8191, 0.2721, 0.4933], ["Al", 0.4351, 0.309, 0.9706], ["Zr", 0.7327, 0.1265, 0.4193], ["Al", 0.2606, 0.217, 0.5405], ["Zr", 0.6687, 0.651, 0.6945], ["O", 0.5966, 0.5397, 0.2173], ["O", 0.9132, 0.7262, 0.3828], ["O", 0.6533, 0.2565, 0.7928], ["O", 0.3168, 0.6818, 0.0956], ["N", 0.9011, 0.1673, 0.255], ["O", 0.9146, 0.78, 0.9741], ["O", 0.2554, 0.0612, 0.4781], ["O", 0.6464, 0.533, 0.8275], ["O", 0.4191, 0.294, 0.7973], ["O", 0.0871, 0.0218, 0.3284], ["Al", 0.2002, 0.376, 0.0777], ["Al", 0.7692, 0.1335, 0.1776], ["Al", 0.948, 0.5155, 0.0479], ["Zr", 0.7766, 0.8407, 0.3381], ["O", 0.2704, 0.473, 0.177], ["O", 0.1219, 0.2574, 0.1412], ["O", 0.4984, 0.6902, 0.7729], ["O", 0.8208, 0.4951, 0.3282], ["N", 0.8541, 0.2473, 0.8683], ["O", 0.754, 0.7741, 0.165], ["Al", 0.5162, 0.5909, 0.8894], ["Al", 0.4283, 0.0803, 0.4445], ["O", 0.0869, 0.1267, 0.8692], ["O", 0.641, 0.8308, 0.6684], ["Al", 0.0951, 0.528, 0.86], ["Zr", 0.4631, 0.8416, 0.6484], ["Zr", 0.7373, 0.4413, 0.1653], ["Zr", 0.7869, 0.4292, 0.8756], ["O", 0.41, 0.2031, 0.5575], ["O", 0.2062, 0.4603, 0.7928], ["O", 0.191, 0.9922, 0.6934], ["O", 0.4476, 0.9416, 0.5132]]}, "run_times": ["r²SCAN and HSE06 on the channel's crystal in our DFT code (4 atoms): 11 s on 16 vCPUs (Intel Xeon).", "melt, quench and vibrations of the glass with PET-MAD, 6 runs (112 atoms): 887 to 1,583 s each on 4 vCPUs (AMD EPYC, Intel Xeon).", "r²SCAN relaxation of the glass in our DFT code, 6 runs (112 atoms): 114 to 957 s each on 16 vCPUs (AMD EPYC).", "levels of the glass in our DFT code, once with HSE06 and twice with dielectric-dependent PBE0, 6 runs (112 atoms): 192 to 459 s each on 16 vCPUs (AMD EPYC, Intel Xeon).", "melt and quench of the insulator on the channel with PET-MAD, 10 runs (294 atoms): 659 to 1,315 s each on 16 vCPUs (AMD EPYC, Intel Xeon).", "r²SCAN relaxation of the stack in our DFT code, 10 runs (384 atoms): 292 to 704 s each on 16 vCPUs (AMD EPYC)."]}